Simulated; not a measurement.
{"formula": "MnFeP4O12", "space_group": "C2/c", "property": "magnetic ground state among collinear orders", "method": {"name": "r²SCAN+U (U = 1.7 eV on Mn and 2.5 eV on Fe)", "program": "dft", "known_error": "On oxides and halides with a U in our tests, it told rightly whether a magnet has a net moment or is an antiferromagnet in 158 of 184, missed measured ordered moments by 0.3 μB on average, and gave an order to 10 of 11 that really have none. Its competing phases and elements may have used one too. Put on one zero, their energies agreed within 0.13 meV per atom in nine of ten, but about one magnetic run in fifty ended in another state."}, "notes": ["The moments are spins alone, and a site's is that within a sphere whose radius is about 0.4 of its atom's shortest bond.", "A label such as O5 counts that element's sites, in the structure's order.", "In our tests on oxides, the gap in r²SCAN with a U missed measured ones by 0.5 eV on average, and was about as often too wide as too narrow."], "caution": "Some of these results are doubtful; see the notes after them.", "structure": {"cell": {"a": 12.066, "b": 8.459, "c": 10.008, "beta": 119.17}, "sites": [["Mn", "4e", 0, 0.5479, 0.25], ["Fe", "4c", 0.25, 0.25, 0], ["P", "8f", 0.0086, 0.232, 0.476], ["P", "8f", 0.194, 0.0043, 0.6977], ["O", "8f", 0.0393, 0.3722, 0.4135], ["O", "8f", 0.0471, 0.2538, 0.9193], ["O", "8f", 0.0826, 0.1183, 0.163], ["O", "8f", 0.1342, 0.1271, 0.5594], ["O", "8f", 0.2031, 0.4207, 0.8183], ["O", "8f", 0.2285, 0.0808, 0.8453]], "relaxed_in": "r²SCAN+U (U = 1.7 eV on Mn and 2.5 eV on Fe)", "starting_structure": "a guess, made by putting other elements into another crystal's structure, and relaxing or resizing it with learned potentials"}, "values": {"magnetic_order": "antiferromagnetic", "kind_of_order_is_decided_in_this_method": true, "net_moment_μB_per_formula_unit": 0.0, "site_moments_μB": {"Mn": [4.23, -4.23], "Fe": [3.46, -3.46], "O5": [0.03, -0.03]}, "list_of_orders": [{"order": "the ground state's order (spins opposed in none of the Fe–Mn pairs at 3.31 Å, all of the Mn–Mn pairs at 5.07 Å and none of the Fe–Fe pairs at 5.66 Å)", "energy_meV_per_magnetic_atom": -1.7}, {"order": "parallel spins", "energy_meV_per_magnetic_atom": 0}, {"order": "spins opposed in half of the Fe–Mn pairs at 3.31 Å, none of the Mn–Mn pairs at 5.07 Å and none of the Fe–Fe pairs at 5.66 Å", "energy_meV_per_magnetic_atom": 1.2}, {"order": "spins opposed in all of the Fe–Mn pairs at 3.31 Å, all of the Mn–Mn pairs at 5.07 Å and none of the Fe–Fe pairs at 5.66 Å", "energy_meV_per_magnetic_atom": 4.2}, {"order": "Fe opposed to Mn (spins opposed in all of the Fe–Mn pairs at 3.31 Å, none of the Mn–Mn pairs at 5.07 Å and none of the Fe–Fe pairs at 5.66 Å)", "energy_meV_per_magnetic_atom": 4.2}]}, "ground_state": {"method": "r²SCAN+U", "program": "dft", "energy_above_hull_meV_per_atom": 0}, "notes_on_the_results": {"notes": ["By their coarse meshes of k-points, the list's energies can be several meV off.", "Spins are parallel out to 3.31 Å, and opposed in all of the Mn–Mn pairs at 5.07 Å and in all of the Fe–Mn pairs at 5.39 Å. The spins form alternating (1 0 −1) layers, 4.7 Å apart.", "This is the lowest state found from nine collinear starts. The list's distances and energies, per Mn or Fe atom, are from rougher runs with fewer k-points, on the structure relaxed from parallel spins. With the full k-points, and relaxed only where that promised a gain, this state lies 1.7 meV per Mn or Fe atom below parallel spins. Relaxing this order promised next to no gain, so its structure is the one to which the parallel start relaxed. The list leaves out further states, from +1.2 up.", "The electrons with a U may settle in several states, and this is the lowest that a search found in this cell."]}}